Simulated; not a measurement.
{"formula": "C2H6N8O3", "space_group": "P-1", "property": "band gap", "method": {"name": "HSE06, without phonons or spin–orbit coupling, but for the values that name the coupling", "program": "dft", "known_error": ""}, "notes": ["Coordinates of k are in the reciprocal axes of the conventional cell."], "values": {"band_gap_eV": 2.96, "gap_type": "indirect", "valence_top_at": "Γ", "conduction_bottom_at": "zone-boundary point k = (0, 0, 0.5)", "least_direct_gap_eV": 3.02, "least_direct_gap_at": "zone-boundary point k = (0, 0, 0.5)", "band_gap_with_spin_orbit_eV": 2.96}, "structure": {"cell": {"a": 5.876, "b": 7.514, "c": 8.205, "alpha": 79.47, "beta": 89.37, "gamma": 82.94}, "sites": [["C", "2i", 0.244, 0.0259, 0.3303], ["C", "2i", 0.2581, 0.5369, 0.8147], ["H", "2i", 0.2188, 0.2692, 0.8464], ["H", "2i", 0.2286, 0.3531, 0.0283], ["H", "2i", 0.2561, 0.4524, 0.5917], ["H", "2i", 0.2469, 0.6678, 0.012], ["H", "2i", 0.2891, 0.804, 0.8249], ["H", "2i", 0.2884, 0.6805, 0.5829], ["O", "2i", 0.2443, 1.0009, 0.0585], ["O", "2i", 0.2498, 0.0779, 0.7178], ["O", "2i", 0.2642, 0.7535, 0.246], ["N", "2i", 0.2103, 0.3789, 0.9033], ["N", "2i", 0.2278, 0.2492, 0.4537], ["N", "2i", 0.2284, 0.2064, 0.3041], ["N", "2i", 0.2438, 0.0901, 0.5624], ["N", "2i", 0.2511, 0.9203, 0.2022], ["N", "2i", 0.2546, 0.9461, 0.4895], ["N", "2i", 0.2826, 0.5546, 0.6517], ["N", "2i", 0.2832, 0.6762, 0.8903]], "relaxed_in": "r²SCAN+rVV10", "starting_structure": "a measured one from the Crystallography Open Database"}, "ground_state": {"method": "r²SCAN+rVV10", "program": "dft", "energy_above_hull_meV_per_atom": 398, "band_gap_eV": 2.03, "magnetic_order": "none"}, "notes_on_the_results": {"notes": ["Spin–orbit coupling doesn't change the gap in r²SCAN on this structure, and so is taken not to change HSE06's."]}, "run_times": {"this_property": ["HSE06 single point with band energies (38 atoms, 30 k-points, bands at 7 k-points): 33 s on 16 vCPUs (AMD EPYC).", "r²SCAN single point, 2 runs (38 atoms): 8 s (30 k-points) and 14 s (120 k-points) on 16 vCPUs (AMD EPYC).", "r²SCAN single point with band energies, 3 runs (38 atoms, 30 k-points): from 9 s (bands at 15 k-points) to 19 s (bands at 125 k-points) on 16 vCPUs (AMD EPYC), summing to 39 s.", "r²SCAN+SOC single point with band energies (38 atoms, 30 k-points, with a search for the band edges over many further k-points): 23 s on 16 vCPUs (AMD EPYC).", "Together these used 31 vCPU-minutes.", "Of these, the runs added for a study of the band edges with spin–orbit coupling (methods run: r²SCAN, r²SCAN+SOC) used 22 vCPU-minutes.", "A calculation may also rest on runs that weren't added for it."]}}